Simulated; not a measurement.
{"guest": "Sb", "face": "RuAl(110)", "about": "Sb in place of Al, from the face inwards. That bears on whether it gathers at the face of a growing film of RuAl, or is buried in it. The face was cut from the crystal with a = 2.99 Å, with Al and Ru outermost. In r²SCAN+rVV10 a thinner clean slab has a lower magnetic state, which isn't used.", "method": "Plane-wave PAW DFT in VASP 6.6.1, with its usual datasets at 450 eV. rev-vdW-DF2 made the structures, from the proposals of the learned potential PET-MAD. RPBE, BEEF-vdW and r²SCAN+rVV10 are single points on those, with all lengths scaled to each one's own lattice. The face is an ideal one, in a small cell with no other defect, and energies are electronic unless they say otherwise. The slab is Al36Ru36, 10.6 Å thick with its lowest 24 atoms held, in a cell of 0.76 nm² by 24.1 Å. Its k-mesh is 3×3 for structures and 4×4 shifted for energies, which are extrapolated from a Gaussian smearing of 0.2 eV, and have a dipole correction. The slab's runs have no spin, and each state was tested for a magnet from one start in rev-vdW-DF2. Against rev-vdW-DF2's, lengths are +1.0% in RPBE, +0.6% in BEEF-vdW, -0.4% in r²SCAN+rVV10. The guest is counted from SbH3 less 3/2 H2, in the gas, and the atom that it replaces from solid Al, which needn't be in equilibrium with this compound.", "search": "One Al atom was replaced in each of 3 of its planes. At each site, PET-MAD relaxed 32 starts up to 1.5 Å off the site, and DFT the lowest one or two that stayed within 2.4 Å of it and left the other atoms on theirs. Any structure in which whole planes of the film had slid was set aside, even if lower, since these values are for the unfaulted film. The guest may be lower between the atoms, on top of the face, or where a neighbour has filled the site, none of which is sought here, and nor is any barrier.", "known_errors": ["Our check against measurements, mostly quoted ones, had only lone atoms in pure metals, with no halogen and only two on a lattice site. It added the interstitials' zero-point energies. For the deepest H's energy against the enthalpy of solution in the bulk, in 14 cases (H), rev-vdW-DF2 was off by a mean 0.11 eV (24% of their mean size), and by 21% in the changes between them, which met our mark. The first figure is 42% in RPBE, 52% in BEEF-vdW and 23% in r²SCAN+rVV10. For the face's state against the deepest, beside the enthalpy of segregation, in 15 cases (C, S, Si and H), rev-vdW-DF2 was off by a mean 0.29 eV (23% of their mean size), and by 56% in the changes between them, which missed our mark. The first figure is 25% in RPBE, 25% in BEEF-vdW and 30% in r²SCAN+rVV10. Those on a lattice site were off by 0.70 eV (50%) and 0.75 eV (79%), against measurements that we had marked beforehand as weak.", "In random samples, the differences between a case's states and tops moved by a mean 0.01 eV (1% of their mean size) and at most 0.10 eV, in 174 cases, with two more k-points each way in rev-vdW-DF2. Lone atoms' formation energies then moved by a mean 0.01 eV (1% of their mean size) and at most 0.14 eV, in 171 cases. The Bader charges' grid wasn't tested.", "Our DFT code, a second code with its own datasets, differed on the energies between states and tops by a mean 0.02 eV (1% of their mean size) and at most 0.14 eV, in 122 cases, and in r²SCAN+rVV10 by a mean 0.02 eV (1% of their mean size) and at most 0.15 eV, in 122 cases. It didn't repeat the formation energies.", "On lattice sites, a larger slab moved those differences in rev-vdW-DF2 by a mean 0.11 eV (13% of their mean size) and at most 0.53 eV, in 18 cases, and the formation energies by a mean 0.09 eV (5% of their mean size) and at most 0.59 eV, in 20 cases.", "Between the atoms, a larger slab moved those differences in rev-vdW-DF2 by a mean 0.08 eV (4% of their mean size) and at most 0.37 eV, in 9 cases, and the formation energies by a mean 0.05 eV (4% of their mean size) and at most 0.20 eV, in 9 cases.", "With three times the starts, on the same potential, 1 of 119 states and 1 of 15 tops were new or over 0.05 eV lower."], "sites": [{"site_under_the_outermost_atoms_Å": 0.0, "the_guest_lies": "in the site", "formation_energy_eV": {"rev-vdW-DF2": -1.74, "RPBE": -1.26, "BEEF-vdW": -1.59, "r²SCAN+rVV10": -1.74, "range": "0.48 eV, 30% of their mean size", "signs": "agree"}, "energy_over_that_at_4.2_Å_eV": {"rev-vdW-DF2": -1.38, "RPBE": -1.37, "BEEF-vdW": -1.35, "r²SCAN+rVV10": -1.39, "range": "0.04 eV, 3% of their mean size", "signs": "agree"}, "in_rev-vdW-DF2": {"move_off_the_site_Å": 0.38, "height_over_the_clean_face's_outermost_atoms_Å": 0.38, "nearest_neighbours_Å": {"Ru": [2.66, 2.66, 2.67, 2.67, 2.85, 2.85], "Al": [3.08, 3.09]}, "bader_charge_e": 0.21, "largest_move_of_a_film_atom_Å": 0.07, "it_and_its_neighbours_Å": "Sb 0.00 0.00 0.38; Ru -1.50 -2.16 -0.02; Ru 1.50 2.16 -0.02; Ru -2.53 0.75 -0.02; Ru 2.53 -0.75 -0.02; Ru 0.49 -1.38 -2.07; Ru -0.49 1.38 -2.07; Al 1.01 -2.89 -0.01; Al -1.01 2.89 -0.01"}}, {"site_under_the_outermost_atoms_Å": 2.1, "the_guest_lies": "in the site", "formation_energy_eV": {"rev-vdW-DF2": -0.34, "RPBE": 0.14, "BEEF-vdW": -0.21, "r²SCAN+rVV10": -0.3, "range": "0.48 eV, 194% of their mean size", "signs": "differ"}, "energy_over_that_at_4.2_Å_eV": {"rev-vdW-DF2": 0.02, "RPBE": 0.03, "BEEF-vdW": 0.03, "r²SCAN+rVV10": 0.05, "range": "0.03 eV, of values near zero", "signs": "too near zero to tell"}, "in_rev-vdW-DF2": {"move_off_the_site_Å": 0.05, "height_over_the_clean_face's_outermost_atoms_Å": -2.07, "nearest_neighbours_Å": {"Ru": [2.61, 2.61, 2.62, 2.62, 2.62, 2.62, 2.63, 2.63], "Al": [3.05, 3.05, 3.05, 3.05, 3.06, 3.06]}, "bader_charge_e": 0.51, "largest_move_of_a_film_atom_Å": 0.11, "it_and_its_neighbours_Å": "Sb 0.00 0.00 -2.07; Ru -0.52 1.46 0.04; Ru 0.52 -1.46 0.04; Ru 1.51 2.14 -2.10; Ru -1.51 -2.14 -2.10; Ru 2.52 -0.71 -2.09; Ru -2.52 0.71 -2.09; Ru 0.50 -1.42 -4.22; Ru -0.50 1.42 -4.22; Al -2.02 -0.71 0.10; Al -1.02 2.87 -2.10; Al 1.02 -2.87 -2.10; Al 2.02 0.71 0.10; Al 2.03 0.72 -4.25; Al -2.03 -0.72 -4.25"}}, {"site_under_the_outermost_atoms_Å": 4.2, "the_guest_lies": "in the site", "formation_energy_eV": {"rev-vdW-DF2": -0.36, "RPBE": 0.11, "BEEF-vdW": -0.24, "r²SCAN+rVV10": -0.35, "range": "0.47 eV, 177% of their mean size", "signs": "differ"}, "in_rev-vdW-DF2": {"move_off_the_site_Å": 0.02, "height_over_the_clean_face's_outermost_atoms_Å": -4.2, "nearest_neighbours_Å": {"Ru": [2.61, 2.61, 2.62, 2.62, 2.62, 2.62, 2.63, 2.63], "Al": [3.04, 3.04, 3.05, 3.05, 3.06, 3.06]}, "bader_charge_e": 0.48, "largest_move_of_a_film_atom_Å": 0.09, "it_and_its_neighbours_Å": "Sb 0.00 0.00 -4.20; Ru 1.51 2.14 -4.20; Ru -1.51 -2.14 -4.20; Ru -2.52 0.71 -4.20; Ru 2.52 -0.72 -4.20; Ru -0.50 1.42 -2.06; Ru 0.51 -1.42 -2.06; Ru -0.50 1.43 -6.34; Ru 0.50 -1.43 -6.34; Al -2.03 -0.72 -2.04; Al 2.03 0.72 -2.05; Al -1.02 2.87 -4.19; Al 1.02 -2.87 -4.19; Al -2.03 -0.72 -6.37; Al 2.03 0.72 -6.37"}}], "run_times": ["rev-vdW-DF2 single points on a crystal at several volumes in VASP, 2 runs (1 to 2 atoms): 364 to 379 s each on 16 vCPUs (AMD EPYC).", "RPBE single points on a crystal at several volumes in VASP, 2 runs (1 to 2 atoms): 19 to 29 s each on 16 vCPUs (AMD EPYC).", "BEEF-vdW single points on a crystal at several volumes in VASP, 2 runs (1 to 2 atoms): 347 to 378 s each on 16 vCPUs (AMD EPYC).", "r²SCAN+rVV10 single points on a crystal at several volumes in VASP, 2 runs (1 to 2 atoms): 96 to 100 s each on 16 vCPUs (AMD EPYC).", "a search with the learned potential PET-MAD, 4 runs (72 atoms): 33 to 50 s each on 16 vCPUs (AMD EPYC).", "rev-vdW-DF2 relaxation of a slab in VASP, with the learned potential PET-MAD choosing the steps, 5 runs (72 atoms): 670 to 1,355 s each on 16 vCPUs (AMD EPYC, Intel Xeon).", "rev-vdW-DF2 single point on a slab in VASP, with Bader's charges by critic2, 4 runs (72 atoms): 677 to 948 s each on 16 vCPUs (AMD EPYC, Intel Xeon).", "RPBE, BEEF-vdW and r²SCAN+rVV10 single points on a slab in VASP, 4 runs (72 atoms): 2,503 to 4,690 s each on 16 vCPUs (AMD EPYC, Intel Xeon).", "rev-vdW-DF2 test for spin in VASP, 4 runs (72 atoms): 1,854 to 2,730 s each on 16 vCPUs (AMD EPYC, Intel Xeon).", "rev-vdW-DF2 relaxation of a molecule, and its single points in four functionals, in VASP, 2 runs (2 to 4 atoms): 132 to 213 s each on 16 vCPUs (AMD EPYC)."]}